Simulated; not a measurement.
{"formula": "Na2ZrGe2O7", "space_group": "P-1", "property": "surface energy and band edges", "of": {"face": "(1 -1 0)", "termination": "O, with O at 0.32 Å and Na at 0.68 Å beneath it as cut"}, "method": {"name": "r²SCAN on a slab, with HSE06 for the band edges that are marked so", "program": "dft", "known_error": "In our tests on ten faces, ionisation energies were on average 0.4 eV off in HSE06 and 0.8 in r²SCAN, and up to 1.1 and 1.7 too low (MgO), and seven faces' affinities 0.3 and 0.4 eV off on average, and up to 0.9 and 1.2; the surface energy is untested."}, "notes": ["The band edges are the crystal's own, and leave out the face's states in the gap.", "The cut isn't flat, but goes round some atoms.", "The cut breaks 12.7 Na–O (2.32 to 3.17 Å) and 5.1 Zr–O (2.06 Å) bonds per nm², for the two new faces together.", "The slab is bare and stoichiometric. A learned potential (PET-OMat) chose its cut and starting positions, from which r²SCAN relaxed it, with its middle held. A reconstruction may have been missed.", "The remaining notes are on the crystal's structure and ground state.", "The gap in r²SCAN is typically 20 to 30% too narrow, by our tests."], "caution": "Some of these results are doubtful; see the notes after them.", "values": {"surface_energy_J_per_m2": 0.76, "ionisation_energy_eV": 6.78, "electron_affinity_eV": 2.23, "ionisation_energy_hse06_eV": 7.59, "electron_affinity_hse06_eV": 1.92, "gap_at_face_eV": 3.79, "filled_surface_states_above_valence_top_eV": 0.76, "tensile_surface_stress_averaged_over_directions_N_per_m": 1.2, "outer_atoms_move_out_from_slab_middle_A": {"O": -0.71}}, "structure": {"cell": {"a": 5.641, "b": 6.65, "c": 9.157, "alpha": 70.23, "beta": 89.02, "gamma": 87.21}, "sites": [["Na", "2i", 0.2255, 0.4085, 0.1192], ["Na", "2i", 0.2699, 0.1571, 0.5055], ["Zr", "2i", 0.2678, 0.8014, 0.2771], ["Ge", "2i", 0.1977, 0.5529, 0.6644], ["Ge", "2i", 0.2755, 0.8536, 0.8561], ["O", "2i", 0.0471, 0.0202, 0.7532], ["O", "2i", 0.1021, 0.504, 0.3409], ["O", "2i", 0.2149, 0.5928, 0.8493], ["O", "2i", 0.2517, 0.7906, 0.5142], ["O", "2i", 0.2793, 0.7969, 0.0545], ["O", "2i", 0.4026, 0.3504, 0.6693], ["O", "2i", 0.4461, 0.0905, 0.2301]], "relaxed_in": "r²SCAN", "starting_structure": "a calculated one from the Materials Project", "slab": {"atoms": 120, "thickness_A": 20.5, "surface_cell": {"a": 8.93, "b": 9.16, "gamma": 74.8}}}, "ground_state": {"method": "r²SCAN", "program": "dft", "energy_above_hull_meV_per_atom": 0, "magnetic_order": "none"}, "notes_on_the_results": {"notes": ["Relaxing moves O atoms by up to 1.9 Å, so the values are of a face that has rearranged, and may no longer end as it was cut.", "The surface stress isn't converged with thickness: a thinner slab gives 0.9 N/m.", "Another cut of this face gives 0.73 J/m²."]}, "run_times": {"this_property": ["The learned potential PET-OMat, first guess at the structure, which DFT may not use (24 atoms): 9 s on 4 vCPUs (AMD EPYC).", "The learned potential PET-OMat, screening and relaxations of candidate slabs, 3 runs (at most 128 atoms): from 2.4 min (1 face) to 21 min (16 faces) on 16 vCPUs, summing to 31 min.", "r²SCAN relaxation in a fixed cell, 2 runs (72 atoms, 4 k-points, cell with vacuum, 6 steps): 49 to 53 s each on 4 vCPUs (AMD EPYC 9R45).", "r²SCAN relaxation in a fixed cell, 6 runs (cell with vacuum): from 32 s (48 atoms, 6 k-points, 8 steps) to 92 s (72 atoms, 6 k-points, 9 steps) on 16 vCPUs (Intel Xeon), summing to 5.9 min.", "r²SCAN single point, 4 runs: from 15 s (24 atoms, 48 k-points) to 64 s (72 atoms, 9 k-points, cell with vacuum) on 4 vCPUs, summing to 2.7 min.", "r²SCAN single point, 19 runs: from 6 s (48 atoms, 6 k-points, cell with vacuum) to 17 min (144 atoms, 30 k-points, cell with vacuum) on 16 vCPUs, summing to 44 min.", "r²SCAN single point with band energies, 4 runs (cell with vacuum): from 63 s (72 atoms, 12 k-points, bands at 22 k-points) to 3.4 min (120 atoms, 9 k-points, bands at 17 k-points) on 16 vCPUs, summing to 7.1 min.", "r²SCAN single point with band energies, 2 runs (24 atoms, bands at 1 k-point): 22 s (18 k-points) and 23 s (24 k-points) on 4 vCPUs (Intel Xeon).", "HSE06 single point, 5 runs: from 21 s (24 atoms, 18 k-points) to 3.0 min (48 atoms, 6 k-points, cell with vacuum) on 16 vCPUs, summing to 7.3 min.", "Together these used 26 vCPU-hours.", "These runs were for 7 cuts of its faces together."]}}